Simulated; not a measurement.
{"formula": "LiY6In5", "space_group": "Cmmm", "property": "orbital make-up of the electronic states", "method": {"name": "r²SCAN, with Löwdin's projections of the states", "program": "our DFT code", "known_error": "In our tests on 61 crystals, our DFT code and VASP agreed within 0.05 eV on a centre and 1 point on a share nine times in ten, but another choice of orbitals often changes a share by 10 to 60% of itself, and typically moves a centre by 0.1 eV, or by 0.3 for an early metal's d and 0.7 for a metal's p."}, "notes": ["Our DFT code projects the states on free atoms' orbitals, made orthogonal by Löwdin's method, and our own script averages over energy, so counts and shares are approximate.", "A shell's centre is the mean energy of the middle 80% of its filled states, over all its element's atoms, and its marks are the means around their 10% and 90% points. Its count includes its share of the bonds, so a formally empty shell has one too.", "Energies are from the Fermi level, and states are counted down to −17 eV. A shell may have gaps between its marks, so its centre is a mean and needn't be a level. Weight in a distant band can pull a mark far out, and the centre too.", "Densities of states are of both spins, and are converged to about 5%, except beside narrow peaks and in dips. Those at the Fermi level are averaged over about 0.1 eV, so beside a steep edge they take in its tail.", "The rest of the states lies in shells that aren't named, such as most elements' outer s, or in no orbital, as between the atoms. Most metals' empty p shells aren't projected on, so their neighbours' counts and shares take in part of that weight.", "The d shell of Y is wide enough to take in part of the neighbours' states, so its weight in the filled states and at the Fermi level can be too high.", "These states are calculated without spin–orbit coupling, which would split In 5p."], "structure": {"cell": {"a": 5.305, "b": 15.983, "c": 7.445}, "sites": [["Li", "2a", 0, 0, 0], ["Y", "4l", 0, 0.5, 0.2533], ["Y", "8n", 0, 0.1682, 0.2467], ["In", "2d", 0, 0, 0.5], ["In", "4i", 0, 0.3428, 0], ["In", "4j", 0, 0.3337, 0.5]], "relaxed_in": "r²SCAN", "starting_structure": "a calculated one from the Alexandria database"}, "values": {"filled_shells": {"Y 4d": {"electrons_per_atom": 2.1, "centre_eV": -1.76, "lower_mark_eV": -5.3, "upper_mark_eV": -0.2}, "In 5s": {"electrons_per_atom": 1.2, "centre_eV": -5.85, "lower_mark_eV": -7.2, "upper_mark_eV": -3.6}, "In 5p": {"electrons_per_atom": 2.4, "centre_eV": -1.97, "lower_mark_eV": -4.6, "upper_mark_eV": -0.7}}, "states_at_the_fermi_level_per_eV_per_atom": 0.5, "mean_states_per_eV_per_atom_in_ranges_from_the_fermi_level": {"−1.5 to 0 eV": 0.62, "−0.3 to 0 eV": 0.57, "0 to 0.3 eV": 0.52, "0 to 1.5 eV": 0.92}, "shares_at_the_fermi_level_percent": {"Y 4d": 80, "In 5p": 13, "In 5s": 1, "the rest": 6}, "states_at_the_fermi_level_per_eV_per_atom_of_its_element": {"Y 4d": 0.79, "In 5s": 0.012, "In 5p": 0.16}}, "ground_state": {"method": "r²SCAN", "program": "our DFT code", "energy_above_hull_meV_per_atom": 15, "magnetic_order": "none"}, "notes_on_the_results": {"notes": ["Within 1.5 eV of the Fermi level the density of states, per eV and atom and averaged over about 0.1 eV, is highest (1.37) at +0.95 eV. Within 1.5 eV of the Fermi level it is lowest (0.41) at +0.45 eV."]}, "run_times": {"this_property": ["Our DFT code, r²SCAN single point with density of states (12 atoms, 245 k-points, 1,521-point k-mesh for the density of states): 75 s on 16 vCPUs (Intel Xeon)."]}}